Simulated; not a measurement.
{"formula": "LaOS", "space_group": "I4/mmm", "property": "electric field gradients and quadrupole couplings", "method": {"name": "r²SCAN", "program": "dft", "known_error": "In our tests on 74 crystals, 83 quadrupole couplings of various elements lay typically 10% from the measured ones, and within 25% four times in five, though small ones can be far off."}, "notes": ["The gradients are for atoms at rest. Vzz is the tensor's principal value of largest size. A coupling is the size of eQVzz/h, for the isotope's tabulated quadrupole moment Q (Stone, IAEA, INDC(NDS)-0833, 2021).", "The remaining notes are on the crystal's structure and ground state.", "The gap in r²SCAN is typically 20 to 30% too narrow, by our tests."], "caution": "The crystal's structure or ground state is in some doubt; see the notes after the results.", "structure": {"cell": {"a": 4.055, "c": 15.046}, "sites": [["La", "4e", 0, 0, 0.1666], ["O", "4d", 0, 0.5, 0.25], ["S", "4e", 0, 0, 0.4302]], "relaxed_in": "r²SCAN", "starting_structure": "a calculated one from the Alexandria database"}, "values": {"sites": {"La": {"Vzz_1e21_V_per_m2": 11.5, "asymmetry": 0.0, "Vzz_axis": "along c", "isotope": "139La", "quadrupole_coupling_size_MHz": 57.1, "highest_NQR_line_MHz": 12.2}, "O": {"Vzz_1e21_V_per_m2": 0.98, "asymmetry": 0.0, "isotope": "17O", "quadrupole_coupling_size_MHz": 0.607, "highest_NQR_line_MHz": 0.182}, "S": {"Vzz_1e21_V_per_m2": 26.6, "asymmetry": 0.0, "isotope": "33S", "quadrupole_coupling_size_MHz": 44.7, "highest_NQR_line_MHz": 22.3}}}, "ground_state": {"method": "r²SCAN", "program": "dft", "energy_above_hull_meV_per_atom": 38, "magnetic_order": "none"}, "notes_on_the_results": {"notes": ["The remaining notes are on the crystal's structure and ground state.", "The crystal lies 38 meV per atom above another structure of this formula, one from the Materials Project in space group Cmce."]}, "run_times": {"this_property": ["r²SCAN single point with electric field gradients (6 atoms, 400 k-points): 6 s on 4 vCPUs (AMD EPYC)."]}}